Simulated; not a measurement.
{"formula": "SiC", "space_group": "P6_3mc", "property": "Seebeck coefficient against doping and temperature", "of": {"carriers": "holes"}, "method": {"name": "Boltzmann equation at a constant relaxation time, on r²SCAN's bands with spin–orbit coupling", "program": "Our DFT code and BoltzTraP2 26.3.1", "known_error": "In our only tests with gaps over 1 eV in r²SCAN, on three oxides and TiCoSb, whose gaps reach 2.2 eV, it fell short of all 14 measured coefficients, typically by a third. Our checks add no k-points between the lines that a note describes, so a value can occasionally be off by several times what they show, above all where many bands cross near an edge, as in a supercell."}, "notes": ["Each mass is that of one parabolic band with as many holes and the same conductivity or Seebeck coefficient.", "The values without an axis are for grains of all orientations side by side.", "While one sign of carrier conducts, the coefficient depends on how the relaxation time changes with energy, and not on its length. The second set of values has scattering in proportion to the density of states, which in doped crystals missed measurements by more, nearly always falling short, and sometimes had the wrong sign.", "Doping only moves the Fermi level in the static crystal's bands, which is crude at 10²¹ per cm³. Phonon drag and polarons are left out, and whether the crystal can be so doped or so heated isn't calculated.", "The remaining notes are on the crystal's structure and ground state.", "A crystal with this formula and space group has been made, but this one began from another, predicted structure, and needn't have the same arrangement of atoms.", "The gap in r²SCAN is typically 20 to 30% too narrow, by our tests."], "caution": "Some of these results are doubtful; see the notes after them.", "values": {"net_doping_per_cm3": [1e+18, 1e+19, 1e+20, 1e+21], "seebeck_coefficient_microvolt_per_K": {"300 K": [608, 410, 219, 69], "600 K": [696, 498, 302, 122], "900 K": [745, 546, 349, 161]}, "seebeck_coefficient_with_scattering_by_density_of_states_microvolt_per_K": {"300 K": [560, 363, 177, 48], "600 K": [649, 451, 257, 89], "900 K": [699, 501, 304, 124]}, "seebeck_coefficient_by_axis_microvolt_per_K": {"a": {"300 K": [606, 408, 215, 67], "600 K": [692, 494, 298, 121], "900 K": [744, 545, 348, 163]}, "c": {"300 K": [612, 415, 226, 72], "600 K": [703, 505, 308, 123], "900 K": [746, 548, 350, 157]}}, "conductivity_over_relaxation_time_1e18_per_ohm_m_s": {"300 K": [0.022, 0.22, 2.3, 26], "600 K": [0.024, 0.24, 2.4, 25], "900 K": [0.024, 0.24, 2.5, 25]}, "conductivity_over_relaxation_time_by_axis_1e18_per_ohm_m_s": {"a": {"300 K": [0.022, 0.22, 2.3, 25], "600 K": [0.024, 0.24, 2.4, 25], "900 K": [0.024, 0.24, 2.4, 24]}, "c": {"300 K": [0.021, 0.21, 2.1, 27], "600 K": [0.024, 0.24, 2.4, 27], "900 K": [0.025, 0.25, 2.5, 26]}}, "fermi_level_below_the_valence_band_top_eV": {"300 K": [-0.11, -0.05, 0.02, 0.16], "600 K": [-0.28, -0.16, -0.03, 0.15], "900 K": [-0.47, -0.29, -0.11, 0.13]}, "conductivity_mass_in_electron_masses": {"300 K": [1.3, 1.3, 1.2, 1.1], "600 K": [1.2, 1.2, 1.2, 1.1], "900 K": [1.2, 1.2, 1.1, 1.1]}, "seebeck_mass_in_electron_masses": {"300 K": [2.4, 2.4, 2.4, 2.4], "600 K": [2.4, 2.4, 2.4, 2.3], "900 K": [2.3, 2.3, 2.3, 2.3]}, "highest_power_factor_over_relaxation_time_1e10_W_per_m_K2_s": {"300 K": 14, "600 K": 38, "900 K": 64}, "doping_at_that_power_factor_per_cm3": {"300 K": 4e+20, "600 K": 8e+20, "900 K": 1e+21}, "seebeck_coefficient_at_that_power_factor_microvolt_per_K": {"300 K": 113, "600 K": 138, "900 K": 161}, "gap_of_these_bands_eV": 2.59}, "structure": {"cell": {"a": 3.078, "c": 10.076}, "sites": [["Si", "2a", 0, 0, 0], ["Si", "2b", "1/3", "2/3", 0.25], ["C", "2a", 0, 0, 0.1874], ["C", "2b", "1/3", "2/3", 0.4381]], "relaxed_in": "r²SCAN", "starting_structure": "a calculated one from the Alexandria database"}, "ground_state": {"method": "r²SCAN", "program": "our DFT code", "energy_above_hull_meV_per_atom": 0, "magnetic_order": "none"}, "notes_on_the_results": {"notes": ["The bands have a gap of 2.59 eV, against a gap of 2.60 eV without spin–orbit coupling.", "Within 0.3 eV of their top, the valence bands have maxima at Γ (one valley, shared by 2 bands), at Γ (one valley, 0.06 eV lower) and at A (one valley, shared by 3 bands of one spin, 0.23 eV lower). Valleys with a barrier of under 15 meV between them count as one. Where the coupling parts the spins, a valley that is named for a point may lie beside it. Where two bands cross, the interpolation can make the crossing look like a valley.", "The sums count the calculated bands' states within 1.2 eV of the band edges, with BoltzTraP2's limit on the Fermi function's argument (fd._FD_XMAX) set to 60. For the second set, our script finds the mean squared velocity at each energy in bins of 0.005 meV, on up to eight randomly shifted k-meshes.", "BoltzTraP2 interpolated the bands from 327 k-points that symmetry leaves distinct, and misses further points near the edges by about 2 meV. The crystal's lattice planes lie up to 10.1 Å apart, so each k-point near a band edge was put on a line of 16 across the zone, at right angles to those planes. As a check, the sums were repeated with lines of half as many, and with a Fourier series that is smoother from one line to the next, each time with other random shifts. That changes the given tables of Seebeck coefficients and conductivities by 2% or less, with a coefficient's size taken as at least 86 μV/K and at most 500.", "The highest power factor is sought among the dopings of 10¹⁷ to 10²¹ per cm³ that give the coefficient the carriers' own sign, and leave the Fermi level within 0.5 eV of the gap. At 900 K it is still rising at one of those limits.", "The remaining notes are on the crystal's structure and ground state.", "Another structure of this formula is level with the crystal within the error of its estimate. The estimate rests on a stored DFT result in VASP's r²SCAN, shifted by a fit to the scale of our DFT code's r²SCAN. Only the shift depends on a structure that a learned potential relaxed."]}, "run_times": {"this_property": ["Our DFT code, r²SCAN+SOC single point with band energies, 2 runs (8 atoms, 192 k-points): 5 s (bands at 57 k-points) and 11 s (bands at 104 k-points) on 16 vCPUs (AMD EPYC).", "Our DFT code, r²SCAN+SOC single point with band energies, 2 runs (8 atoms, 192 k-points): 19 s (bands at 27 k-points) and 82 s (bands at 185 k-points) on 4 vCPUs.", "BoltzTraP2, band interpolation and Boltzmann transport, 3 runs (8 atoms, 22 bands): from 50 s to 55 s (both of those: 327 irreducible k-points) on 4 vCPUs (Intel Xeon), summing to 2.6 min.", "BoltzTraP2, band interpolation and search for valleys (8 atoms, 22 bands, 148 irreducible k-points): 5 s on 4 vCPUs (AMD EPYC).", "Together these used 22 vCPU-minutes."]}}